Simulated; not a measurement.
{"formula": "CuZnAs2O7", "space_group": "P2_1/c", "property": "effective masses", "method": {"name": "r²SCAN without spin–orbit coupling or phonons, as the bare bands' conductivity masses, averaged over each edge's carriers at 300 K", "program": "The DFT code and BoltzTraP2 26.3.1"}, "notes": ["A carrier's mass is the harmonic mean over directions.", "The distance to the next band is the least at one k-point, among the states within 0.1 eV of the edge.", "The moments are held in their order, which a real crystal may have lost at 300 K. Another order, even of nearly the same energy, can halve or double a heavy mass.", "Values are capped at 50 mₑ. A heavier mass is only rough, and the interpolation's noise can make it far too light.", "Coordinates of k are in the reciprocal axes of the conventional cell.", "The remaining notes are on the crystal's structure and ground state.", "r²SCAN can choose the wrong magnetic order, or give one to a crystal that really has none."], "caution": "Some of these results are doubtful; see the notes after them.", "structure": {"cell": {"a": 7.123, "b": 8.395, "c": 9.587, "beta": 112.07}, "sites": [["Cu", "4e", 0.206, 0.0648, 0.3371], ["Zn", "4e", 0.2667, 0.0646, 0.8933], ["As", "4e", 0.0411, 0.7262, 0.9699], ["As", "4e", 0.4544, 0.7377, 0.2672], ["O", "4e", 0.0016, 0.0757, 0.6538], ["O", "4e", 0.0633, 0.5988, 0.3967], ["O", "4e", 0.1309, 0.2372, 0.448], ["O", "4e", 0.2677, 0.6607, 0.1055], ["O", "4e", 0.3441, 0.2471, 0.2856], ["O", "4e", 0.3979, 0.5857, 0.8158], ["O", "4e", 0.4842, 0.5958, 0.3965]], "relaxed_in": "r²SCAN", "starting_structure": "a calculated one from the Materials Project"}, "values": {"electron_mass_mₑ": 9.9, "electron_masses_by_direction_mₑ": {"along b": 3.8, "at 4° from [10−1]": 33, "at 14° from [101]": "over 50"}, "electron_density_of_states_mass_mₑ": 12, "effective_density_of_conduction_states_at_300_K_per_cm3": 1.1e+21, "conduction_bottom_at": "near k = (0.32, 0.5, −0.15)", "distance_to_the_next_conduction_band_of_its_spin_eV": 0.0, "hole_mass_mₑ": 36, "hole_masses_by_direction_mₑ": {"normal to the bc plane": 27, "along b": 40, "along c": 44}, "hole_density_of_states_mass_mₑ": 12, "effective_density_of_valence_states_at_300_K_per_cm3": 1.1e+21, "valence_top_at": "zone-boundary point k = (0.5, 0, 0)", "distance_to_the_next_valence_band_of_its_spin_eV": 0.0}, "ground_state": {"method": "r²SCAN", "program": "dft", "energy_above_hull_meV_per_atom": 14, "magnetic_order": "antiferromagnetic"}, "notes_on_the_results": {"notes": ["Electrons, whose edge lies at a point near k = (0.32, 0.5, −0.15): 3.75 mₑ along b, 33.2 at 4° from [10−1] and 170 at 14° from [101], with a harmonic mean of 9.91. Their density-of-states mass, with all bands and valleys, is 12.5 mₑ. At the edge's own wavevector, the next band of its spin lies 0.04 eV higher. Among the states within 0.1 eV of the edge, that vertical distance falls to zero.", "The gap of these bands, 1.65 eV, is well under HSE06's, 4.22, but HSE06 can overstate the gaps of such compounds, so either may be the nearer.", "The remaining notes are on the crystal's structure and ground state.", "The crystal's relaxation moved far from the starting structure.", "Without a U, the gap in r²SCAN of a compound with moments on an open d shell can be several times too narrow."], "on_the_method": {"known_error": "We have no test on magnets or on bands as narrow as its electrons' and holes', whose masses depend strongly on the functional, and whose real carriers often hop as small polarons."}}, "run_times": {"this_property": ["r²SCAN single point with band energies, 7 runs (44 atoms, 72 k-points, spin-polarised): from 77 s (bands at 40 k-points) to 9.2 min (bands at 244 k-points) on 16 vCPUs, summing to 31 min.", "BoltzTraP2, band interpolation and Boltzmann transport (44 atoms, 16 bands, 244 irreducible k-points): 5 s on 4 vCPUs (AMD EPYC).", "Together these used 8.3 vCPU-hours."]}}